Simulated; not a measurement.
{"formula": "Sc6Zn5In", "space_group": "Immm", "property": "Bader charges", "method": {"name": "r²SCAN, with Bader's analysis of the density", "program": "our DFT code", "known_error": "In our tests on over 100 crystals, our DFT code's and VASP's mean charges of an element differed by 0.01 e in the median, and by about 0.3 e at most, in perchlorates, where our DFT code's match a calculation with all the electrons."}, "notes": ["Sites are numbered by element in the order of the structure's list, and are given only where an element's atoms differ by 0.05 e or more.", "A Bader charge is not an oxidation state: in a salt it's usually smaller, and in an alloy it also counts how the atoms share the space.", "Our own script averages the atoms' charges, and gives any maximum of the density on a bond between two like atoms of a non-metal or metalloid to those atoms.", "Electrons between the atoms, as in an electride, count as an atom's unless the density has a maximum there."], "values": {"mean_charges_e": {"Sc": 1.43, "Zn": -1.41, "In": -1.53}, "charges_of_unlike_sites_e": {"Zn1": -1.36, "Zn2": -1.51, "Zn3": -1.34}, "mean_basin_volumes_Å3": {"Sc": 12.5, "Zn": 24.8, "In": 30.5}}, "structure": {"cell": {"a": 4.761, "b": 6.758, "c": 14.275}, "sites": [["Sc", "4g", 0, 0.2356, 0], ["Sc", "8l", 0, 0.2572, 0.3285], ["Zn", "2b", 0, 0.5, 0.5], ["Zn", "4i", 0, 0, 0.1676], ["Zn", "4j", 0.5, 0, 0.336], ["In", "2c", 0.5, 0.5, 0]], "relaxed_in": "r²SCAN", "starting_structure": "a calculated one from the Alexandria database"}, "ground_state": {"method": "r²SCAN", "program": "our DFT code", "energy_above_hull_meV_per_atom": 6, "magnetic_order": "none"}, "run_times": {"this_property": ["Our DFT code, r²SCAN single point with Bader charges (12 atoms, 432 k-points): 18 s on 16 vCPUs (AMD EPYC)."]}}